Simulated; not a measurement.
{"guest": "Al", "face": "CoSi₂(111)", "about": "Al in place of Co, from the face inwards. That bears on whether it gathers at the face of a growing film of CoSi2, or is buried in it. The face was cut from the crystal with a = 5.35 Å, with Si outermost. ", "method": "Plane-wave PAW DFT in VASP 6.6.1, with its usual datasets at 450 eV. rev-vdW-DF2 made the structures, from the proposals of the learned potential PET-MAD. RPBE, BEEF-vdW and r²SCAN+rVV10 are single points on those, with all lengths scaled to each one's own lattice. The face is an ideal one, in a small cell with no other defect, and energies are electronic unless they say otherwise. The slab is Co16Si32, 10.7 Å thick with its lowest 12 atoms held, in a cell of 0.50 nm² by 24.3 Å. Its k-mesh is 3×3 for structures and 5×5 for energies, which are extrapolated from a Gaussian smearing of 0.2 eV, and have a dipole correction. The slab's runs have no spin, and each state was tested for a magnet from one start in rev-vdW-DF2. Against rev-vdW-DF2's, lengths are +0.7% in RPBE, +0.2% in BEEF-vdW, -0.7% in r²SCAN+rVV10. The guest is counted from solid Al, and the atom that it replaces from ferromagnetic solid Co, which needn't be in equilibrium with this compound.", "search": "One Co atom was replaced in each of 2 of its planes. At each site, PET-MAD relaxed 32 starts up to 1.5 Å off the site, and DFT the lowest one or two that stayed within 2.4 Å of it and left the other atoms on theirs. Any structure in which whole planes of the film had slid was set aside, even if lower, since these values are for the unfaulted film. The guest may be lower between the atoms, on top of the face, or where a neighbour has filled the site, none of which is sought here, and nor is any barrier.", "known_errors": ["Our check against measurements, mostly quoted ones, had only lone atoms in pure metals, with no halogen and only two on a lattice site. It added the interstitials' zero-point energies. For the deepest H's energy against the enthalpy of solution in the bulk, in 14 cases (H), rev-vdW-DF2 was off by a mean 0.11 eV (24% of their mean size), and by 21% in the changes between them, which met our mark. The first figure is 42% in RPBE, 52% in BEEF-vdW and 23% in r²SCAN+rVV10. For the face's state against the deepest, beside the enthalpy of segregation, in 15 cases (C, S, Si and H), rev-vdW-DF2 was off by a mean 0.29 eV (23% of their mean size), and by 56% in the changes between them, which missed our mark. The first figure is 25% in RPBE, 25% in BEEF-vdW and 30% in r²SCAN+rVV10. Those on a lattice site were off by 0.70 eV (50%) and 0.75 eV (79%), against measurements that we had marked beforehand as weak.", "In random samples, the differences between a case's states and tops moved by a mean 0.01 eV (1% of their mean size) and at most 0.10 eV, in 174 cases, with two more k-points each way in rev-vdW-DF2. Lone atoms' formation energies then moved by a mean 0.01 eV (1% of their mean size) and at most 0.14 eV, in 171 cases. The Bader charges' grid wasn't tested.", "Our DFT code, a second code with its own datasets, differed on the energies between states and tops by a mean 0.02 eV (1% of their mean size) and at most 0.14 eV, in 122 cases, and in r²SCAN+rVV10 by a mean 0.02 eV (1% of their mean size) and at most 0.15 eV, in 122 cases. It didn't repeat the formation energies.", "On lattice sites, a larger slab moved those differences in rev-vdW-DF2 by a mean 0.11 eV (13% of their mean size) and at most 0.53 eV, in 18 cases, and the formation energies by a mean 0.09 eV (5% of their mean size) and at most 0.59 eV, in 20 cases.", "Between the atoms, a larger slab moved those differences in rev-vdW-DF2 by a mean 0.08 eV (4% of their mean size) and at most 0.37 eV, in 9 cases, and the formation energies by a mean 0.05 eV (4% of their mean size) and at most 0.20 eV, in 9 cases.", "With three times the starts, on the same potential, 1 of 119 states and 1 of 15 tops were new or over 0.05 eV lower."], "sites": [{"site_under_the_outermost_atoms_Å": 0.7, "the_guest_lies": "beside or over the vacancy, rather than in it", "formation_energy_eV": {"rev-vdW-DF2": 1.09, "RPBE": 1.13, "BEEF-vdW": 1.12, "r²SCAN+rVV10": 0.97, "range": "0.16 eV, 15% of their mean size", "signs": "agree"}, "energy_over_that_at_3.8_Å_eV": {"rev-vdW-DF2": -1.32, "RPBE": -1.19, "BEEF-vdW": -1.21, "r²SCAN+rVV10": -1.37, "range": "0.18 eV, 14% of their mean size", "signs": "agree"}, "in_rev-vdW-DF2": {"move_off_the_site_Å": 0.95, "height_over_the_clean_face's_outermost_atoms_Å": 0.26, "nearest_neighbours_Å": {"Si": [2.43, 2.43, 2.43, 2.75, 2.75, 2.75]}, "bader_charge_e": 1.47, "largest_move_of_a_film_atom_Å": 0.29, "it_and_its_neighbours_Å": "Al 0.00 0.00 0.26; Si 2.10 -1.21 0.15; Si -0.01 2.43 0.15; Si -2.10 -1.22 0.15; Si 1.88 1.08 -1.42; Si 0.00 -2.17 -1.42; Si -1.88 1.09 -1.42"}}, {"site_under_the_outermost_atoms_Å": 3.8, "the_guest_lies": "in the site", "formation_energy_eV": {"rev-vdW-DF2": 2.41, "RPBE": 2.32, "BEEF-vdW": 2.33, "r²SCAN+rVV10": 2.34, "range": "0.09 eV, 4% of their mean size", "signs": "agree"}, "in_rev-vdW-DF2": {"move_off_the_site_Å": 0.14, "height_over_the_clean_face's_outermost_atoms_Å": -3.64, "nearest_neighbours_Å": {"Si": [2.5, 2.5, 2.5, 2.5, 2.5, 2.5, 2.51, 2.55]}, "bader_charge_e": 1.61, "largest_move_of_a_film_atom_Å": 0.37, "it_and_its_neighbours_Å": "Al 0.00 0.00 -3.64; Si 2.04 -1.17 -2.81; Si -0.01 2.35 -2.81; Si -2.04 -1.18 -2.81; Si -2.01 1.17 -4.56; Si 2.01 1.16 -4.57; Si -0.01 -2.33 -4.56; Si 0.00 0.00 -6.16; Si 0.00 0.00 -1.09"}}], "run_times": ["rev-vdW-DF2 single points on a crystal at several volumes in VASP, 3 runs (1 to 3 atoms): 364 to 432 s each on 16 vCPUs (AMD EPYC).", "RPBE single points on a crystal at several volumes in VASP, 3 runs (1 to 3 atoms): 19 to 76 s each on 16 vCPUs (AMD EPYC).", "BEEF-vdW single points on a crystal at several volumes in VASP, 3 runs (1 to 3 atoms): 347 to 445 s each on 16 vCPUs (AMD EPYC).", "r²SCAN+rVV10 single points on a crystal at several volumes in VASP, 3 runs (1 to 3 atoms): 100 to 214 s each on 16 vCPUs (AMD EPYC).", "a search with the learned potential PET-MAD, 3 runs (48 atoms): 49 to 61 s each on 16 vCPUs (AMD EPYC, Intel Xeon).", "rev-vdW-DF2 relaxation of a slab in VASP, with the learned potential PET-MAD choosing the steps, 4 runs (48 atoms): 300 to 367 s each on 16 vCPUs (AMD EPYC).", "rev-vdW-DF2 single point on a slab in VASP, with Bader's charges by critic2, 3 runs (48 atoms): 448 to 617 s each on 16 vCPUs (AMD EPYC).", "RPBE, BEEF-vdW and r²SCAN+rVV10 single points on a slab in VASP, 3 runs (48 atoms): 1,162 to 1,640 s each on 16 vCPUs (AMD EPYC, Intel Xeon).", "rev-vdW-DF2 test for spin in VASP, 3 runs (48 atoms): 543 to 948 s each on 16 vCPUs (AMD EPYC, Intel Xeon)."]}